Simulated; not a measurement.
{"material": "Ag(111) on MoB(112) (α-MoB structure)", "family": "metal films on borides", "design": {"metal": "Ag(111)", "substrate": "MoB(112)"}, "interface": "Ag(111) on MoB(112) (α-MoB structure)", "metal_structure": "fcc", "model": "A clean film on a clean face, at 0 K. It is strained to a common cell with at least six of its atoms to a layer, and never to a smaller one or a multiple of that, even where the two lattices match, so it usually meets the face at many different sites. The work of adhesion is the work to part them, or twice the metal's surface energy if that is less. The contact angle follows from it by the Young–Dupré equation.", "method": "r²SCAN+rVV10 with PAW at 450 eV, in the DFT code. The learned potential PET-MAD searched for the face's reconstruction and the film's placing, and DFT relaxed the lowest that it found, with the ceramic's lower half held and the film's outer layers rigid. There is no dipole correction. Each material's crystal and surface energy, and an insulator's band edges, were calculated once beforehand, and aren't among this design's timed runs.", "check_against_measurements": {"summary": "The work of adhesion was compared with published wetting, mostly read at second hand (Samsonov 1973, Passerone 2006 and 2007, and others). Nearly all is of liquid drops, whose works were divided by 0.78, the median ratio of the liquids' measured tensions to the calculated surface energies. On 18 pairs, changes were 1.21 J/m² off, against 1.36 for predicting none. All 18 were calculated to wet fully, though 13 were measured at over 90°, perhaps on oxidised faces. Each value is then twice the metal's surface energy, whatever the substrate. With one disputed pair, Cu on TiB₂, the method is no better than predicting no change. The height is unchecked. Those pairs are all on TiB₂, ZrB₂ and HfB₂, so the other borides are unchecked, as are films of Sb, Bi and compounds.", "properties": {"work of adhesion": {"bar": "missed, with an error in a change of 1.21 J/m² where at most 0.45 was allowed, and 55% of signs right where 80% were needed", "least_change_taken_as_resolved": "1.3 J/m²"}}}, "work_of_adhesion_J_per_m2": 2.48, "work_to_part_J_per_m2": 2.48, "work_to_part_before_sides_relax_J_per_m2": 2.61, "work_to_part_by_PET_MAD_J_per_m2": 1.94, "given_back_as_sides_relax_J_per_m2": {"film": 0.05, "ceramic": 0.08}, "contact_angle_degrees": 0, "metal_surface_energy_J_per_m2": 1.24, "ceramic_surface_energy_mean_of_both_faces_J_per_m2": 3.06, "first_layer_above_highest_ceramic_atom_angstrom": 2.02, "first_layer_to_nearest_ceramic_atom": {"Ag–B": {"least_angstrom": 2.25, "mean_angstrom": 2.59, "film_atoms": 16, "film_atoms_near_the_least": 9, "near_means_within_angstrom": 0.35}, "Ag–Mo": {"least_angstrom": 2.71, "mean_angstrom": 2.88, "film_atoms": 16, "film_atoms_near_the_least": 14, "near_means_within_angstrom": 0.35}}, "in_the_top_angstrom_of_a_cell_of_the_bare_face": "4 B and 4 Mo", "area_angstrom2": 115.5, "film_principal_strains": [0.0526, -0.0467], "angle_as_laid_between_film_shortest_in_plane_bond_and_face_shortest_repeat_degrees": 21.7, "k_mesh": [3, 2, 1], "crystals": ["MoB is indexed in I41/amd, with a = 3.111 Å, c = 16.931 Å, as DFT relaxed it. It started from the Crystallography Open Database's entry 9008953, which PET-MAD relaxed first."], "structure_relaxed_by_PET_MAD": {"cell_angstrom": [[4.4, 8.747, 0.0], [-8.8, 8.747, 0.0], [0.0, 0.0, 27.386]], "elements": ["B", "B", "B", "B", "B", "B", "Mo", "Mo", "Mo", "Mo", "Mo", "Mo", "Mo", "Mo", "Mo", "Mo", "Mo", "Mo", "B", "B", "B", "B", "B", "B", "B", "B", "B", "B", "B", "B", "Mo", "Mo", "Mo", "Mo", "Mo", "Mo", "Mo", "Mo", "Mo", "Mo", "Mo", "Mo", "B", "B", "B", "B", "B", "B", "B", "B", "B", "B", "B", "B", "Mo", "Mo", "Mo", "Mo", "Mo", "Mo", "Mo", "Mo", "Mo", "Mo", "Mo", "Mo", "B", "B", "B", "B", "B", "B", "B", "B", "B", "B", "B", "B", "Mo", "Mo", "Mo", "Mo", "Mo", "Mo", "Mo", "Mo", "Mo", "Mo", "Mo", "Mo", "B", "B", "B", "B", "B", "B", "Ag", "Ag", "Ag", "Ag", "Ag", "Ag", "Ag", "Ag", "Ag", "Ag", "Ag", "Ag", "Ag", "Ag", "Ag", "Ag", "Ag", "Ag", "Ag", "Ag", "Ag", "Ag", "Ag", "Ag", "Ag", "Ag", "Ag", "Ag", "Ag", "Ag", "Ag", "Ag", "Ag", "Ag", "Ag", "Ag", "Ag", "Ag", "Ag", "Ag", "Ag", "Ag", "Ag", "Ag", "Ag", "Ag", "Ag", "Ag", "Ag", "Ag", "Ag", "Ag", "Ag", "Ag", "Ag", "Ag", "Ag", "Ag", "Ag", "Ag", "Ag", "Ag", "Ag", "Ag"], "positions_angstrom": [[-5.514, 6.449, 5.5], [-5.514, 15.196, 5.5], [-1.114, 6.449, 5.5], [-4.388, 10.822, 5.5], [0.013, 2.076, 5.5], [0.013, 10.822, 5.5], [-2.19, 11.414, 5.799], [-6.59, 11.414, 5.799], [-2.19, 2.667, 5.799], [-3.31, 15.786, 5.798], [1.09, 7.04, 5.798], [-3.31, 7.04, 5.798], [-1.107, 8.787, 6.126], [-5.507, 8.787, 6.126], [3.294, 8.787, 6.126], [-4.393, 13.161, 6.125], [0.007, 4.414, 6.125], [-4.393, 4.414, 6.125], [-2.172, 13.824, 5.868], [2.228, 5.077, 5.868], [-2.172, 5.077, 5.868], [-3.328, 9.451, 5.869], [-7.728, 9.451, 5.869], [1.072, 9.451, 5.869], [-3.306, 14.566, 7.602], [1.094, 5.819, 7.602], [-3.306, 5.819, 7.602], [-2.195, 10.192, 7.602], [-6.595, 10.192, 7.602], [2.205, 10.192, 7.602], [-4.374, 10.866, 7.812], [0.027, 2.12, 7.812], [0.027, 10.866, 7.812], [-5.528, 6.493, 7.812], [-5.528, 15.239, 7.812], [-1.127, 6.493, 7.812], [-7.7, 8.232, 8.207], [1.1, 8.232, 8.207], [-3.3, 8.232, 8.207], [-2.2, 12.606, 8.207], [-6.6, 12.606, 8.207], [-2.2, 3.859, 8.207], [-4.4, 13.287, 8.384], [-0.0, 4.54, 8.384], [-4.4, 4.54, 8.384], [-1.1, 8.913, 8.384], [-5.5, 8.913, 8.384], [3.3, 8.913, 8.384], [-1.106, 14.008, 9.768], [-5.509, 14.006, 9.759], [-1.106, 5.259, 9.758], [-4.395, 9.631, 9.756], [0.009, 0.89, 9.759], [0.006, 9.642, 9.761], [-2.192, 10.331, 9.94], [-6.588, 10.326, 9.945], [2.213, 10.339, 9.929], [-3.311, 14.702, 9.932], [1.09, 5.954, 9.937], [-3.308, 5.952, 9.945], [-5.516, 7.67, 10.331], [3.284, 7.676, 10.299], [-1.112, 7.679, 10.313], [-4.388, 12.047, 10.324], [0.021, 3.302, 10.331], [0.017, 12.051, 10.331], [-2.205, 12.746, 10.543], [-6.605, 12.741, 10.542], [-2.196, 3.991, 10.539], [-7.702, 8.363, 10.53], [1.103, 8.387, 10.533], [-3.301, 8.364, 10.525], [-3.312, 13.452, 12.01], [1.094, 4.702, 12.046], [-3.315, 4.716, 12.054], [-2.178, 9.101, 12.047], [-6.586, 9.076, 12.038], [2.201, 9.094, 11.998], [-4.383, 9.769, 12.016], [0.006, 1.046, 12.018], [0.014, 9.809, 12.031], [-1.112, 14.161, 12.042], [-5.515, 14.178, 12.018], [-1.1, 5.419, 12.018], [-3.34, 15.866, 12.366], [1.08, 7.132, 12.352], [-3.291, 7.13, 12.366], [-2.197, 11.492, 12.378], [-6.561, 11.495, 12.393], [-2.171, 2.759, 12.388], [-4.37, 12.154, 12.651], [0.042, 3.39, 12.685], [0.024, 12.151, 12.671], [-5.532, 7.734, 12.684], [3.252, 7.789, 12.589], [-1.11, 7.796, 12.615], [3.115, 15.662, 14.726], [0.721, 11.281, 14.804], [2.667, 18.397, 14.648], [0.673, 14.054, 14.665], [-1.826, 12.478, 14.919], [0.012, 19.615, 14.717], [0.225, 16.854, 14.825], [-2.065, 15.189, 14.815], [-0.135, 22.306, 14.73], [-2.507, 17.927, 14.503], [-4.976, 16.248, 14.767], [5.87, 14.538, 14.812], [-2.77, 20.598, 15.024], [3.55, 10.219, 14.809], [1.082, 8.589, 14.796], [3.356, 12.924, 14.759], [4.674, 15.891, 17.142], [2.443, 11.519, 17.134], [-0.056, 9.876, 17.142], [2.215, 14.262, 17.108], [-0.23, 12.64, 17.198], [1.631, 19.712, 17.125], [1.929, 16.99, 17.109], [-0.512, 15.362, 17.179], [-3.004, 13.73, 17.177], [-0.885, 18.108, 17.094], [-3.29, 16.462, 17.071], [-1.344, 23.557, 17.16], [-1.044, 20.843, 17.182], [-3.619, 19.151, 17.21], [2.724, 8.784, 17.162], [4.931, 13.172, 17.216], [1.906, 7.342, 19.533], [4.106, 11.715, 19.533], [1.631, 10.075, 19.533], [3.831, 14.449, 19.533], [1.356, 12.809, 19.533], [-1.119, 11.169, 19.533], [3.556, 17.182, 19.533], [1.081, 15.542, 19.533], [-1.394, 13.902, 19.533], [0.806, 18.275, 19.533], [-1.669, 16.635, 19.533], [-4.144, 14.995, 19.533], [0.531, 21.009, 19.533], [-1.944, 19.369, 19.533], [-4.42, 17.729, 19.533], [-2.219, 22.102, 19.533], [2.822, 15.724, 21.886], [0.622, 11.351, 21.886], [2.548, 18.458, 21.886], [0.347, 14.084, 21.886], [-2.128, 12.444, 21.886], [-0.203, 19.551, 21.886], [0.072, 16.818, 21.886], [-2.403, 15.178, 21.886], [-0.478, 22.284, 21.886], [-2.678, 17.911, 21.886], [-5.153, 16.271, 21.886], [5.573, 14.631, 21.886], [-2.953, 20.644, 21.886], [3.372, 10.258, 21.886], [0.897, 8.618, 21.886], [3.098, 12.991, 21.886]]}, "structure_relaxed_by_DFT": {"cell_angstrom": [[4.4, 8.747, 0.0], [-8.8, 8.747, 0.0], [0.0, 0.0, 27.386]], "elements": ["B", "B", "B", "B", "B", "B", "Mo", "Mo", "Mo", "Mo", "Mo", "Mo", "Mo", "Mo", "Mo", "Mo", "Mo", "Mo", "B", "B", "B", "B", "B", "B", "B", "B", "B", "B", "B", "B", "Mo", "Mo", "Mo", "Mo", "Mo", "Mo", "Mo", "Mo", "Mo", "Mo", "Mo", "Mo", "B", "B", "B", "B", "B", "B", "B", "B", "B", "B", "B", "B", "Mo", "Mo", "Mo", "Mo", "Mo", "Mo", "Mo", "Mo", "Mo", "Mo", "Mo", "Mo", "B", "B", "B", "B", "B", "B", "B", "B", "B", "B", "B", "B", "Mo", "Mo", "Mo", "Mo", "Mo", "Mo", "Mo", "Mo", "Mo", "Mo", "Mo", "Mo", "B", "B", "B", "B", "B", "B", "Ag", "Ag", "Ag", "Ag", "Ag", "Ag", "Ag", "Ag", "Ag", "Ag", "Ag", "Ag", "Ag", "Ag", "Ag", "Ag", "Ag", "Ag", "Ag", "Ag", "Ag", "Ag", "Ag", "Ag", "Ag", "Ag", "Ag", "Ag", "Ag", "Ag", "Ag", "Ag", "Ag", "Ag", "Ag", "Ag", "Ag", "Ag", "Ag", "Ag", "Ag", "Ag", "Ag", "Ag", "Ag", "Ag", "Ag", "Ag", "Ag", "Ag", "Ag", "Ag", "Ag", "Ag", "Ag", "Ag", "Ag", "Ag", "Ag", "Ag", "Ag", "Ag", "Ag", "Ag"], "positions_angstrom": [[-5.514, 6.449, 5.5], [-5.514, 15.196, 5.5], [-1.114, 6.449, 5.5], [-4.388, 10.822, 5.5], [0.013, 2.076, 5.5], [0.013, 10.822, 5.5], [-2.19, 11.414, 5.799], [-6.59, 11.414, 5.799], [-2.19, 2.667, 5.799], [-3.31, 15.786, 5.798], [1.09, 7.04, 5.798], [-3.31, 7.04, 5.798], [-1.107, 8.787, 6.126], [-5.507, 8.787, 6.126], [3.294, 8.787, 6.126], [-4.393, 13.161, 6.125], [0.007, 4.414, 6.125], [-4.393, 4.414, 6.125], [-2.172, 13.824, 5.868], [2.228, 5.077, 5.868], [-2.172, 5.077, 5.868], [-3.328, 9.451, 5.869], [-7.728, 9.451, 5.869], [1.072, 9.451, 5.869], [-3.306, 14.566, 7.602], [1.094, 5.819, 7.602], [-3.306, 5.819, 7.602], [-2.195, 10.192, 7.602], [-6.595, 10.192, 7.602], [2.205, 10.192, 7.602], [-4.374, 10.866, 7.812], [0.027, 2.12, 7.812], [0.027, 10.866, 7.812], [-5.528, 6.493, 7.812], [-5.528, 15.239, 7.812], [-1.127, 6.493, 7.812], [-7.7, 8.232, 8.207], [1.1, 8.232, 8.207], [-3.3, 8.232, 8.207], [-2.2, 12.606, 8.207], [-6.6, 12.606, 8.207], [-2.2, 3.859, 8.207], [-4.4, 13.287, 8.384], [0.0, 4.54, 8.384], [-4.4, 4.54, 8.384], [-1.1, 8.913, 8.384], [-5.5, 8.913, 8.384], [3.3, 8.913, 8.384], [-1.11, 14.009, 9.75], [-5.511, 14.009, 9.739], [-1.11, 5.258, 9.743], [-4.394, 9.631, 9.738], [0.01, 0.888, 9.739], [0.009, 9.644, 9.746], [-2.186, 10.323, 9.904], [-6.581, 10.319, 9.904], [2.218, 10.33, 9.904], [-3.315, 14.698, 9.902], [1.083, 5.946, 9.902], [-3.316, 5.945, 9.911], [-5.513, 7.668, 10.327], [3.28, 7.681, 10.303], [-1.111, 7.683, 10.307], [-4.385, 12.054, 10.32], [0.025, 3.305, 10.329], [0.018, 12.054, 10.328], [-2.207, 12.745, 10.517], [-6.605, 12.741, 10.522], [-2.2, 3.984, 10.518], [-7.69, 8.361, 10.517], [1.109, 8.387, 10.514], [-3.289, 8.359, 10.503], [-3.308, 13.451, 12.044], [1.102, 4.698, 12.091], [-3.309, 4.707, 12.079], [-2.19, 9.088, 12.065], [-6.592, 9.057, 12.031], [2.193, 9.089, 12.05], [-4.395, 9.75, 11.974], [-0.003, 1.033, 11.979], [0.001, 9.795, 12.001], [-1.105, 14.143, 12.008], [-5.51, 14.172, 11.982], [-1.097, 5.402, 11.984], [-3.342, 15.865, 12.349], [1.073, 7.122, 12.308], [-3.288, 7.126, 12.337], [-2.201, 11.487, 12.334], [-6.558, 11.491, 12.348], [-2.169, 2.761, 12.363], [-4.376, 12.148, 12.634], [0.046, 3.375, 12.686], [0.019, 12.138, 12.661], [-5.526, 7.724, 12.676], [3.257, 7.78, 12.588], [-1.106, 7.79, 12.595], [3.124, 15.658, 14.656], [0.728, 11.288, 14.744], [2.679, 18.411, 14.595], [0.668, 14.075, 14.606], [-1.812, 12.499, 14.849], [0.017, 19.628, 14.632], [0.234, 16.889, 14.753], [-2.048, 15.205, 14.743], [-0.134, 22.322, 14.671], [-2.532, 17.943, 14.461], [-4.956, 16.253, 14.74], [5.884, 14.546, 14.739], [-2.766, 20.606, 14.967], [3.552, 10.231, 14.742], [1.089, 8.607, 14.716], [3.333, 12.932, 14.696], [4.682, 15.897, 17.032], [2.436, 11.516, 17.037], [-0.061, 9.879, 17.05], [2.213, 14.261, 17.022], [-0.23, 12.649, 17.104], [1.628, 19.709, 17.017], [1.931, 16.985, 17.024], [-0.514, 15.366, 17.067], [-3.008, 13.724, 17.081], [-0.886, 18.115, 17.0], [-3.279, 16.454, 17.005], [-1.353, 23.552, 17.075], [-1.05, 20.848, 17.083], [-3.627, 19.148, 17.106], [2.729, 8.785, 17.07], [4.908, 13.175, 17.113], [1.897, 7.348, 19.384], [4.097, 11.722, 19.384], [1.622, 10.082, 19.384], [3.822, 14.455, 19.384], [1.347, 12.815, 19.384], [-1.128, 11.175, 19.384], [3.547, 17.188, 19.384], [1.072, 15.548, 19.384], [-1.403, 13.908, 19.384], [0.797, 18.282, 19.384], [-1.678, 16.642, 19.384], [-4.154, 15.002, 19.384], [0.522, 21.015, 19.384], [-1.953, 19.375, 19.384], [-4.428, 17.735, 19.384], [-2.228, 22.108, 19.384], [2.814, 15.731, 21.737], [0.613, 11.357, 21.737], [2.538, 18.464, 21.737], [0.338, 14.091, 21.737], [-2.137, 12.451, 21.737], [-0.212, 19.557, 21.737], [0.063, 16.824, 21.737], [-2.412, 15.184, 21.737], [-0.487, 22.291, 21.737], [-2.687, 17.917, 21.737], [-5.162, 16.277, 21.737], [5.564, 14.637, 21.737], [-2.962, 20.651, 21.737], [3.364, 10.264, 21.737], [0.888, 8.624, 21.737], [3.088, 12.997, 21.737]]}, "run_times": ["search of a film's placings with PET-MAD (160 atoms): 81 s on 16 vCPUs (Intel Xeon).", "r²SCAN+rVV10 relaxation of a slab, 5 runs (64 to 160 atoms): 89 to 364 s each on 16 vCPUs (AMD EPYC, Intel Xeon)."]}